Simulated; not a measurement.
{"material": "amorphous SiO₂/largely crystalline HfO₂ with an oxide layer of 50% Ga and 50% Nb", "family": "dipole layers between amorphous silica and largely crystalline hafnia", "design": {"dopant": "Ga", "codopant": "Nb", "share": 50}, "added_cations_1e14_per_cm2": {"Ga": 3.63, "Nb": 3.63}, "method": "Learned potentials made this structure. NEP89 quenched the two films, and PET-MAD relaxed them, and then, with every mass set to 25 u, melted the middle of the stack at 5000 K, held it at 3200 K for 4.5 ps, cooled it to 1400 K in 9 ps and then to 100 K, and relaxed it. r²SCAN at 500 eV (PAW, Γ point, dipole correction) then relaxed it for up to 12 steps, towards 0.12 eV/Å. Atoms tagged 0 stayed where the potentials put them, and those tagged 2 moved as one body. The undoped stacks' and crystalline oxides' values were calculated beforehand in the DFT code, with the same PAW files. A threshold shift is the vacuum step of a blank, which is the same stack with a layer of HfO₂, less this stack's.", "check_against_measurements": "This method missed its check: for six elements, differences between mean shifts were 0.32 V off, where 0.25 was allowed and predicting no change gives 0.44. That supports a large change's direction, and not its size. The other quantities are unchecked. No measured shift was compared for Ga. No measured shift was compared for Nb.", "limits": "There is no silicon channel, gate metal or fixed charge, and the layer was put at the interface by hand. The potentials have no explicit long-range electrostatics. PET-MAD's energies favour large dipoles more than r²SCAN's do, so it probably exaggerates differences between layers. The slab's free faces can set its gap. The melt's height is fixed by an assumed volume for each oxide, which the added thickness mostly repeats.", "note": "This is one small glass. Its step scatters from glass to glass by 0.6 to 1.2 V, depending on the layer, so only the mean of many is a prediction. A state's shares are as the DFT code divides it among the atoms, and another division would give other shares.", "zero_of_the_shifts": "The blank only adds HfO₂ to HfO₂, which should shift nothing, yet its vacuum step lies 0.26 ± 0.05 V from that of the stack with no layer, for an unknown cause. So the zero of these shifts is unsure by about that much, and those from the blank were mostly more negative than the measured ones. This layer's mean shift is negative from the blank and positive from the stack with no layer, so the calculation doesn't show which way it moves a threshold.", "threshold_shift_of_all_cells_V": {"mean": -0.053, "standard_error": 0.07, "cells": 127, "mean_from_the_stack_with_no_layer": 0.209}, "r2SCAN": {"vacuum_step_hafnia_less_silica_eV": -0.585, "slab_gap_eV": 3.608, "highest_filled_state_shares": {"O": 0.95, "Si": 0.0, "Hf": 0.03, "Nb": 0.0, "Ga": 0.02}, "lowest_empty_state_shares": {"O": 0.33, "Si": 0.0, "Hf": 0.03, "Nb": 0.63, "Ga": 0.01}, "threshold_shift_V": -0.211, "largest_force_left_eV_per_angstrom": 0.046, "dopants": {"Ga": {"effective_coordination_number": 4.18, "oxygen_bond_angstrom": 1.867, "share_of_its_oxygens_on_Si": 0.0, "share_of_its_oxygens_on_Hf": 0.75}, "Nb": {"effective_coordination_number": 4.89, "oxygen_bond_angstrom": 1.93, "share_of_its_oxygens_on_Si": 0.06, "share_of_its_oxygens_on_Hf": 0.56}}, "Si_O_Si_bridges": 47, "oxygens_on_one_Si": 2, "O_O_bonds": 0}, "structure_from_the_learned_potentials": {"cell_angstrom": [10.5, 10.5, 29.0], "elements": "O Si O O Si O O O Si O O O Si Si O O Si O O Si Si Si O O O O O O O Si Si O O Si O Si Si O Si O O O O O O O Si O O Si O Si O Si O Si O O O Si O O O Si O O Si Si O O O O O O Hf O O Hf O Hf O Hf O O Hf O O O O O O Hf O O Hf Hf O O Hf O Hf O O O O O O Hf Hf Hf O Hf O Hf Hf O Hf O O O O Hf O O O Hf Hf O O Hf O O O Hf O O Hf O O O Hf O O O O Nb O O O O O O Nb Ga O O Nb O O O O O Ga Nb Ga Ga O O", "tags": "111010011110011110000000011011011100110100001000111110100110100100001011222122221211212122112121111122112111112221121122112212211222121112221221111111111111111111111111", "positions_angstrom": [[0.378, 8.695, 12.124], [9.752, 9.805, 11.831], [5.996, 6.209, 9.028], [5.727, 4.44, 7.263], [2.928, 8.128, 10.945], [9.86, 3.636, 5.863], [4.069, 10.345, 7.602], [7.765, 7.868, 10.468], [0.757, 1.848, 11.784], [6.835, 3.862, 9.634], [6.509, 7.633, 12.834], [3.89, 1.062, 5.259], [5.192, 7.603, 6.047], [6.103, 0.95, 10.866], [0.802, 5.218, 10.139], [3.224, 5.718, 9.036], [1.677, 6.22, 9.196], [2.062, 2.992, 5.612], [9.553, 6.292, 6.021], [6.739, 4.906, 8.421], [4.602, 10.347, 6.057], [10.162, 10.208, 6.489], [0.714, 2.523, 7.8], [4.682, 3.587, 5.175], [3.867, 2.398, 7.518], [8.396, 9.399, 12.576], [2.27, 1.467, 12.33], [0.279, 1.008, 5.692], [8.929, 2.308, 9.161], [8.558, 8.706, 9.319], [3.622, 2.554, 5.898], [1.758, 7.717, 9.865], [4.787, 1.265, 11.796], [7.18, 8.641, 11.79], [6.201, 0.14, 6.224], [4.479, 6.776, 8.891], [0.982, 7.392, 12.842], [0.672, 1.587, 10.195], [4.22, 1.172, 8.544], [3.154, 1.172, 9.758], [7.399, 4.626, 5.287], [4.439, 8.884, 5.349], [8.222, 4.952, 7.734], [5.248, 6.187, 5.253], [5.666, 1.193, 9.301], [1.017, 6.368, 7.729], [5.783, 4.693, 5.67], [9.318, 7.638, 8.357], [0.096, 5.996, 12.543], [10.478, 4.743, 11.459], [3.06, 9.664, 11.391], [3.335, 0.742, 11.309], [10.202, 0.772, 12.372], [8.778, 4.847, 6.188], [6.336, 9.885, 11.164], [7.301, 9.563, 6.727], [8.658, 9.953, 5.948], [0.612, 3.411, 12.137], [0.798, 7.592, 14.438], [10.303, 7.266, 7.113], [7.361, 1.924, 11.22], [10.142, 0.188, 8.043], [4.367, 7.405, 7.418], [8.072, 3.083, 10.3], [7.586, 9.566, 8.33], [0.325, 8.695, 6.459], [10.347, 1.604, 8.811], [0.586, 2.57, 6.184], [8.98, 4.215, 11.066], [6.732, 8.081, 6.324], [9.458, 9.742, 10.227], [4.314, 7.762, 10.181], [8.75, 9.395, 21.81], [5.25, 6.672, 22.01], [1.751, 8.146, 23.395], [10.146, 8.32, 19.341], [3.492, 1.75, 23.819], [10.497, 0.31, 22.289], [5.244, 4.143, 21.813], [10.497, 5.559, 22.296], [4.986, 8.658, 14.882], [5.252, 8.145, 23.4], [3.598, 5.175, 20.173], [6.682, 0.281, 16.29], [6.998, 0.308, 22.296], [2.092, 2.106, 17.034], [6.996, 1.748, 23.824], [6.572, 7.356, 16.731], [0.0, 9.441, 23.762], [1.748, 6.672, 22.008], [8.711, 5.682, 18.351], [0.106, 5.799, 15.309], [1.747, 1.422, 22.003], [3.745, 3.38, 15.473], [8.744, 2.895, 23.4], [1.533, 9.302, 19.71], [1.822, 5.155, 14.96], [5.254, 4.987, 17.859], [3.438, 1.031, 18.202], [0.735, 2.435, 14.839], [1.745, 2.894, 23.397], [7.004, 9.442, 23.773], [0.426, 6.918, 16.948], [2.366, 4.802, 17.99], [3.5, 7.002, 23.819], [5.228, 2.152, 18.209], [7.16, 2.836, 19.419], [5.187, 3.787, 19.646], [2.517, 1.488, 15.087], [1.557, 8.706, 16.217], [10.497, 1.747, 23.82], [3.498, 5.559, 22.294], [8.749, 6.672, 22.008], [1.76, 3.895, 19.74], [8.907, 3.937, 19.504], [8.747, 1.425, 22.007], [3.441, 6.506, 18.308], [2.051, 7.436, 19.315], [3.502, 9.444, 23.771], [0.002, 6.999, 23.824], [8.773, 2.866, 17.561], [8.758, 9.762, 19.662], [5.256, 9.392, 21.814], [5.248, 1.421, 22.01], [0.204, 4.197, 16.711], [8.751, 8.146, 23.397], [6.997, 5.557, 22.298], [0.07, 2.902, 19.639], [3.464, 10.339, 20.107], [3.497, 0.308, 22.293], [6.988, 4.19, 23.774], [1.754, 9.393, 21.81], [4.008, 0.749, 16.162], [5.244, 2.896, 23.399], [6.931, 0.113, 20.22], [0.028, 0.133, 20.209], [5.476, 9.231, 19.77], [8.739, 4.144, 21.816], [7.002, 6.998, 23.825], [1.745, 4.143, 21.814], [6.829, 6.516, 18.508], [10.49, 4.19, 23.77], [3.493, 4.193, 23.771], [8.95, 1.151, 15.204], [5.767, 5.616, 14.893], [6.32, 7.391, 14.808], [4.877, 9.913, 18.055], [1.944, 10.141, 14.913], [2.014, 9.973, 17.887], [8.39, 0.273, 17.947], [9.134, 4.416, 14.697], [3.312, 2.606, 19.643], [9.636, 2.961, 15.7], [5.289, 4.207, 15.981], [2.51, 7.274, 12.284], [10.165, 9.418, 16.58], [7.05, 1.877, 17.582], [7.994, 8.526, 15.011], [6.798, 5.234, 20.147], [0.125, 5.408, 20.079], [5.016, 7.361, 19.222], [3.171, 7.628, 16.713], [10.365, 6.638, 18.682], [8.558, 10.021, 16.005], [2.152, 3.972, 16.357], [5.112, 9.826, 16.243], [7.355, 8.252, 19.377], [6.696, 3.019, 16.15]]}, "structure_after_r2SCAN": {"cell_angstrom": [10.5, 10.5, 29.0], "elements": "O Si O O Si O O O Si O O O Si Si O O Si O O Si Si Si O O O O O O O Si Si O O Si O Si Si O Si O O O O O O O Si O O Si O Si O Si O Si O O O Si O O O Si O O Si Si O O O O O O Hf O O Hf O Hf O Hf O O Hf O O O O O O Hf O O Hf Hf O O Hf O Hf O O O O O O Hf Hf Hf O Hf O Hf Hf O Hf O O O O Hf O O O Hf Hf O O Hf O O O Hf O O Hf O O O Hf O O O O Nb O O O O O O Nb Ga O O Nb O O O O O Ga Nb Ga Ga O O", "tags": "111010011110011110000000011011011100110100001000111110100110100100001011222122221211212122112121111122112111112221121122112212211222121112221221111111111111111111111111", "positions_angstrom": [[0.349, 8.623, 12.085], [9.706, 9.721, 11.833], [5.998, 6.209, 9.023], [5.727, 4.44, 7.263], [2.893, 8.075, 10.949], [9.86, 3.636, 5.863], [4.069, 10.345, 7.602], [7.747, 7.821, 10.428], [0.707, 1.777, 11.788], [6.801, 3.822, 9.599], [6.4, 7.475, 12.688], [3.89, 1.062, 5.259], [5.192, 7.603, 6.047], [6.084, 0.895, 10.869], [0.828, 5.104, 10.054], [3.242, 5.696, 9.013], [1.688, 6.168, 9.176], [2.062, 2.992, 5.612], [9.553, 6.292, 6.021], [6.739, 4.906, 8.421], [4.602, 10.347, 6.057], [10.162, 10.208, 6.489], [0.714, 2.523, 7.8], [4.682, 3.587, 5.175], [3.867, 2.398, 7.518], [8.364, 9.263, 12.586], [2.221, 1.374, 12.33], [0.279, 1.008, 5.692], [8.902, 2.267, 9.117], [8.54, 8.69, 9.312], [3.622, 2.554, 5.898], [1.738, 7.657, 9.86], [4.76, 1.194, 11.793], [7.135, 8.542, 11.764], [6.201, 0.14, 6.224], [4.479, 6.776, 8.891], [0.906, 7.278, 12.765], [0.654, 1.541, 10.194], [4.22, 1.172, 8.544], [3.143, 1.146, 9.751], [7.399, 4.626, 5.287], [4.439, 8.884, 5.349], [8.222, 4.952, 7.734], [5.248, 6.187, 5.253], [5.657, 1.168, 9.305], [1.017, 6.368, 7.729], [5.783, 4.693, 5.67], [9.318, 7.638, 8.357], [0.009, 5.922, 12.385], [10.462, 4.651, 11.354], [3.011, 9.615, 11.381], [3.309, 0.688, 11.296], [10.15, 0.695, 12.352], [8.778, 4.847, 6.188], [6.335, 9.835, 11.16], [7.301, 9.563, 6.727], [8.658, 9.953, 5.948], [0.587, 3.348, 12.086], [0.622, 7.344, 14.34], [10.303, 7.266, 7.113], [7.339, 1.879, 11.199], [10.142, 0.188, 8.043], [4.367, 7.405, 7.418], [8.03, 3.026, 10.254], [7.586, 9.566, 8.33], [0.325, 8.695, 6.459], [10.347, 1.604, 8.811], [0.586, 2.57, 6.184], [8.961, 4.151, 10.981], [6.732, 8.081, 6.324], [9.42, 9.718, 10.232], [4.292, 7.745, 10.185], [8.458, 8.935, 21.612], [4.959, 6.212, 21.811], [1.46, 7.686, 23.197], [9.85, 7.934, 19.129], [3.201, 1.29, 23.62], [10.206, -0.15, 22.09], [4.952, 3.683, 21.614], [10.206, 5.099, 22.097], [4.719, 8.288, 14.708], [4.961, 7.685, 23.201], [3.309, 4.758, 19.969], [6.403, -0.03, 16.041], [6.707, -0.152, 22.098], [1.82, 1.767, 16.855], [6.705, 1.288, 23.626], [6.307, 6.851, 16.508], [-0.291, 8.981, 23.564], [1.457, 6.212, 21.809], [8.442, 5.312, 18.173], [-0.15, 5.527, 15.112], [1.456, 0.962, 21.805], [3.45, 3.044, 15.264], [8.453, 2.435, 23.202], [1.242, 8.898, 19.531], [1.56, 4.86, 14.786], [4.947, 4.607, 17.649], [3.167, 0.657, 18.009], [0.47, 2.15, 14.654], [1.453, 2.434, 23.198], [6.712, 8.982, 23.574], [0.137, 6.61, 16.769], [2.055, 4.428, 17.796], [3.208, 6.542, 23.62], [4.958, 1.796, 17.987], [6.896, 2.44, 19.184], [4.912, 3.386, 19.441], [2.257, 1.175, 14.907], [1.321, 8.408, 16.074], [10.205, 1.287, 23.622], [3.207, 5.099, 22.096], [8.458, 6.212, 21.81], [1.483, 3.472, 19.533], [8.64, 3.537, 19.277], [8.456, 0.965, 21.808], [3.151, 6.118, 18.123], [1.728, 7.025, 19.118], [3.211, 8.984, 23.572], [-0.29, 6.539, 23.625], [8.498, 2.514, 17.323], [8.461, 9.368, 19.45], [4.964, 8.932, 21.616], [4.957, 0.961, 21.812], [-0.111, 3.903, 16.498], [8.46, 7.686, 23.198], [6.706, 5.097, 22.099], [-0.21, 2.491, 19.394], [3.194, 9.913, 19.912], [3.206, -0.152, 22.095], [6.696, 3.73, 23.575], [1.463, 8.933, 21.611], [3.747, 0.416, 15.967], [4.953, 2.436, 23.2], [6.639, -0.304, 20.027], [-0.265, -0.284, 20.015], [5.177, 8.833, 19.564], [8.447, 3.684, 21.617], [6.71, 6.538, 23.626], [1.453, 3.683, 21.615], [6.551, 6.117, 18.329], [10.198, 3.73, 23.571], [3.202, 3.733, 23.572], [8.635, 0.887, 14.988], [5.437, 5.271, 14.597], [6.06, 7.034, 14.622], [4.619, 9.547, 17.843], [1.704, 9.823, 14.737], [1.733, 9.634, 17.732], [8.093, -0.101, 17.729], [8.886, 4.165, 14.448], [3.04, 2.189, 19.456], [9.332, 2.685, 15.456], [4.985, 3.902, 15.75], [2.458, 7.193, 12.262], [9.924, 9.147, 16.353], [6.764, 1.548, 17.322], [7.72, 8.175, 14.926], [6.504, 4.813, 19.941], [-0.154, 4.984, 19.881], [4.73, 6.962, 19.034], [2.912, 7.29, 16.566], [10.119, 6.247, 18.501], [8.31, 9.726, 15.802], [1.838, 3.628, 16.153], [4.848, 9.496, 16.028], [7.062, 7.872, 19.126], [6.405, 2.726, 15.92]]}, "run_times": ["melt and quench of 2 cells with the learned potential PET-MAD, 64 runs (168 atoms): 3,096 to 5,842 s each on 4 vCPUs (AMD EPYC, Intel Xeon).", "r²SCAN relaxation, 127 runs (168 atoms): 116 to 860 s each on 16 vCPUs (AMD EPYC, Intel Xeon).", "HSE06 single point, 4 runs (168 atoms): 423 to 811 s each on 16 vCPUs (AMD EPYC, Intel Xeon)."]}